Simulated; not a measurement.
{"formula": "C14H10BrNO2", "space_group": "Cc", "property": "band gap", "method": {"name": "HSE06, without phonons or spin–orbit coupling, but for the values that name the coupling", "program": "dft", "known_error": ""}, "notes": ["HSE06's band edges were sought on its k-mesh, at points where the ground state's bands lie at or near their edges, and where its own levels pointed to a narrower gap. So a place that symmetry doesn't fix is usually taken from those bands, and is only rough.", "Coordinates of k are in the reciprocal axes of the conventional cell."], "structure": {"cell": {"a": 9.208, "b": 22.428, "c": 7.001, "beta": 124.46}, "sites": [["C", "4a", 0, 0.0027, 0], ["C", "4a", 0.0046, 0.3583, 0.684], ["C", "4a", 0.0018, 0.0644, 0.9879], ["C", "4a", 0.1471, 0.2744, 0.0374], ["C", "4a", 0.1561, 0.3272, 0.7471], ["C", "4a", 0.1722, 0.0201, 0.5681], ["C", "4a", 0.1779, 0.0842, 0.046], ["C", "4a", 0.2013, 0.4956, 0.3766], ["C", "4a", 0.2026, 0.4334, 0.364], ["C", "4a", 0.2293, 0.2854, 0.9248], ["C", "4a", 0.3511, 0.4715, 0.9458], ["C", "4a", 0.3535, 0.4024, 0.421], ["C", "4a", 0.4209, 0.1518, 0.2974], ["C", "4a", 0.497, 0.1945, 0.4752], ["H", "4a", 0.0813, 0.4822, 0.8304], ["H", "4a", 0.0826, 0.4091, 0.3072], ["H", "4a", 0.172, 0.1026, 0.897], ["H", "4a", 0.1982, 0.2415, 0.1734], ["H", "4a", 0.2178, 0.3362, 0.6565], ["H", "4a", 0.2476, 0.1165, 0.3633], ["H", "4a", 0.3493, 0.2618, 0.9782], ["H", "4a", 0.3517, 0.4233, 0.9551], ["H", "4a", 0.3536, 0.3541, 0.4098], ["H", "4a", 0.4514, 0.1088, 0.0466], ["O", "4a", 0.2243, 0.0713, 0.5987], ["O", "4a", 0.2747, 0.0264, 0.0928], ["N", "4a", 0.2663, 0.1233, 0.235], ["Br", "4a", 0.3895, 0.2117, 0.6346]], "relaxed_in": "r²SCAN+rVV10", "starting_structure": "a measured one from the Crystallography Open Database"}, "values": {"band_gap_eV": 3.86, "gap_type": "indirect", "valence_top_at": "zone-boundary point k = (0.5, 0.5, −0.5)", "conduction_bottom_at": "zone-boundary point k = (0, 1, 0)", "least_direct_gap_eV": 3.89, "least_direct_gap_at": "near k = (0.28, 1, −0.37)", "band_gap_with_spin_orbit_eV": 3.86}, "ground_state": {"method": "r²SCAN+rVV10", "program": "dft", "energy_above_hull_meV_per_atom": 256, "band_gap_eV": 3.03, "magnetic_order": "none"}, "notes_on_the_results": {"notes": ["Spin–orbit coupling doesn't change the gap in r²SCAN on this structure, and so is taken not to change HSE06's.", "The remaining notes are on the crystal's structure and ground state.", "Its volume ends 5% smaller than in the measured structure from which it began. The calculation leaves out thermal and zero-point expansion."]}, "run_times": {"this_property": ["HSE06 single point with band energies (56 atoms, 12 k-points, bands at 4 k-points): 32 s on 16 vCPUs (AMD EPYC).", "r²SCAN single point, 2 runs (56 atoms): 7 s (20 k-points) and 63 s (80 k-points) on 16 vCPUs.", "r²SCAN single point with band energies, 2 runs (56 atoms, 20 k-points): 44 s (bands at 48 k-points) and 60 s (bands at 63 k-points) on 16 vCPUs (Intel Xeon).", "r²SCAN+SOC single point with band energies (56 atoms, 20 k-points, with a search for the band edges over many further k-points): 4.2 min on 16 vCPUs (Intel Xeon).", "Together these used 2.0 vCPU-hours.", "Of these, the runs added for a study of the band edges with spin–orbit coupling (methods run: r²SCAN, r²SCAN+SOC) used 1.9 vCPU-hours.", "A calculation may also rest on runs that weren't added for it."]}}